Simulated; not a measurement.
{"formula": "SrScPO", "space_group": "Pmc2_1", "property": "orbital make-up of the electronic states", "method": {"name": "r²SCAN, with Löwdin's projections of the states", "program": "our DFT code", "known_error": "In our tests on 61 crystals, our DFT code and VASP agreed within 0.05 eV on a centre and 1 point on a share nine times in ten, but another choice of orbitals often changes a share by 10 to 60% of itself, and typically moves a centre by 0.1 eV, or by 0.3 for an early metal's d and 0.7 for a metal's p."}, "notes": ["Our DFT code projects the states on free atoms' orbitals, made orthogonal by Löwdin's method, and our own script averages over energy, so counts and shares are approximate.", "A shell's centre is the mean energy of the middle 80% of its filled states, over all its element's atoms, and its marks are the means around their 10% and 90% points. Its count includes its share of the bonds, so a formally empty shell has one too.", "What a shell has below the lowest energy that is counted, as in the 2s bands of N, O and F, is left out, so its count can be short.", "Energies are from the valence-band top, and states are counted down to −12 eV. A shell may have gaps between its marks, so its centre is a mean and needn't be a level. Weight in a distant band can pull a mark far out, and the centre too.", "The shares of the highest filled and the lowest empty state are means over any states that are degenerate with them. Those within 0.3 eV can differ, since a flatter band nearby can outweigh that state.", "The rest of the states lies in shells that aren't named, such as most elements' outer s, or in no orbital, as between the atoms. Most metals' empty p shells aren't projected on, so their neighbours' counts and shares take in part of that weight.", "The empty d shell of Sr is projected on for the shares, and not for the counts.", "The d shells of Sr and Sc are wide enough to take in part of the neighbours' states, so their weight in the filled states can be too high.", "The remaining notes are on the crystal's structure and ground state.", "The gap in r²SCAN is typically 20 to 30% too narrow, by our tests."], "structure": {"cell": {"a": 4.506, "b": 6.892, "c": 6.12}, "sites": [["Sr", "2a", 0, 0.2145, 0], ["Sc", "2b", 0.5, 0.3797, 0.4102], ["P", "2a", 0, 0.231, 0.5066], ["O", "2b", 0.5, 0.3726, 0.0792]], "relaxed_in": "r²SCAN", "starting_structure": "a calculated one from the Open Quantum Materials Database"}, "values": {"filled_shells": {"Sc 3d": {"electrons_per_atom": 1.5, "centre_eV": -2.74, "lower_mark_eV": -5.6, "upper_mark_eV": -0.9}, "P 3p": {"electrons_per_atom": 4.6, "centre_eV": -1.21, "lower_mark_eV": -1.9, "upper_mark_eV": -0.6}, "O 2p": {"electrons_per_atom": 5.1, "centre_eV": -3.98, "lower_mark_eV": -4.5, "upper_mark_eV": -3.4}}, "shares_within_0.3_eV_of_the_valence_band_top_percent": {"P 3p": 82, "Sc 3d": 7, "Sr 4d": 6, "O 2p": 2, "the rest": 3}, "shares_within_0.3_eV_of_the_conduction_band_bottom_percent": {"Sc 3d": 58, "Sr 4d": 32, "P 3p": 2, "O 2p": 2, "the rest": 6}, "shares_of_the_highest_filled_state_percent": {"P 3p": 92, "Sc 3d": 2, "Sr 4d": 1, "O 2p": 1, "the rest": 3}, "shares_of_the_lowest_empty_state_percent": {"Sc 3d": 57, "Sr 4d": 36, "O 2p": 2, "P 3p": 1, "the rest": 4}}, "ground_state": {"method": "r²SCAN", "program": "our DFT code", "energy_above_hull_meV_per_atom": 105, "magnetic_order": "none"}, "run_times": {"this_property": ["Our DFT code, r²SCAN single point with density of states, 2 runs (8 atoms, 96 k-points, 864-point k-mesh for the density of states): 13 to 20 s each on 16 vCPUs (AMD EPYC).", "Of these, the runs added for the analysis of the shells (methods run: r²SCAN) used 5.3 vCPU-minutes.", "Of these, the runs added for the analysis of the band edges (methods run: r²SCAN) used 3.5 vCPU-minutes.", "A calculation may also rest on runs that weren't added for it."]}}